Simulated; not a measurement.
{"material": "Ga(010) on TiO₂-ended SrTiO₃(001) (cubic perovskite structure)", "family": "metal films on oxides and halides", "design": {"metal": "Ga(010)", "substrate": "SrTiO3(001):TiO2"}, "interface": "Ga(010) on TiO₂-ended SrTiO₃(001) (cubic perovskite structure)", "metal_structure": "α-gallium", "model": "A clean film on a clean face, at 0 K. It is strained to a common cell with at least six of its atoms to a layer, and never to a smaller one or a multiple of that, even where the two lattices match, so it usually meets the face at many different sites. The work of adhesion is the work to part them, or twice the metal's surface energy if that is less. The contact angle follows from it by the Young–Dupré equation.", "method": "r²SCAN+rVV10 with PAW at 450 eV, in the DFT code. The learned potential PET-MAD searched for the face's reconstruction and the film's placing, and DFT relaxed the lowest that it found, with the ceramic's lower half held and the film's outer layers rigid. There is no dipole correction. Each material's crystal and surface energy, and an insulator's band edges, were calculated once beforehand, and aren't among this design's timed runs.", "check_against_measurements": {"summary": "The work of adhesion was compared with published wetting, mostly read at second hand (Harding 1970, Ogino 1973, Li 1992, Gladkikh 2015, and others). Nearly all is of liquid drops, whose works were divided by 0.78, the median ratio of the liquids' measured tensions to the calculated surface energies. On 46 pairs, changes were 0.73 J/m² off, against 0.84 for predicting none, but changes of substrate alone were no better than predicting none, and Fe, Co and Ni on silica came out about 1 J/m² too low. So the least change is supported only for a change of metal. A single contact angle, fitted to all pairs, does better, at 0.60. Pairs that reacted in the laboratory were left out, though some are allowed here, such as Ti on MgO. The angle was not scored, and the height and the barrier are unchecked. Three pairs that were found later, on Y₂O₃ and BaTiO₃, were missed by 0.4 to 0.6 J/m², and leave those figures nearly as they are. Only 16 of the listed crystals were compared, so the rest are unchecked, as are films of Sb, Bi and compounds.", "properties": {"work of adhesion": {"bar": "missed, with an error in a change of 0.73 J/m² where at most 0.45 was allowed, and 73% of signs right where 80% were needed", "least_change_taken_as_resolved": "0.8 J/m²"}}, "failed": {"a work of adhesion's change between two substrates": "an error in a change of 0.68 J/m², against a bar of 0.45 and 0.60 for predicting no change"}}, "known_limit": "The work to part is the strained film's, while the metal's surface energy is the unstrained one. The contact angle, the cap on the work of adhesion and any interface energy therefore mix the two, and may be biased where the strain changes the film's area by over 5%, as it does in this cell. The size of that bias wasn't calculated.", "warnings": ["A barrier below about 1 eV may be no barrier at all, since r²SCAN's Fermi level stops near its own conduction edge, which lies up to 0.8 eV below HSE06's.", "There is no Hubbard U, and no spin unless the metal is a magnet, so electrons that pass to the oxide's cations are poorly described."], "caution": "Some of these results are doubtful; see the notes after them.", "work_of_adhesion_J_per_m2": 0.78, "work_to_part_J_per_m2": 0.78, "work_to_part_before_sides_relax_J_per_m2": 1.67, "work_to_part_by_PET_MAD_J_per_m2": 0.58, "given_back_as_sides_relax_J_per_m2": {"film": 0.13, "ceramic": 0.76}, "contact_angle_degrees": 114, "metal_surface_energy_J_per_m2": 1.32, "ceramic_surface_energy_mean_of_both_faces_J_per_m2": 1.43, "first_layer_above_highest_ceramic_atom_angstrom": 1.76, "first_layer_to_nearest_ceramic_atom": {"Ga–Sr": {"least_angstrom": 4.38, "mean_angstrom": 4.87, "film_atoms": 8, "film_atoms_near_the_least": 3, "near_means_within_angstrom": 0.35}, "Ga–O": {"least_angstrom": 1.9, "mean_angstrom": 2.64, "film_atoms": 8, "film_atoms_near_the_least": 3, "near_means_within_angstrom": 0.35}, "Ga–Ti": {"least_angstrom": 2.72, "mean_angstrom": 3.06, "film_atoms": 8, "film_atoms_near_the_least": 4, "near_means_within_angstrom": 0.35}}, "in_the_top_angstrom_of_a_cell_of_the_bare_face": "2 O and 1 Ti", "area_angstrom2": 75.9, "film_principal_strains": [-0.0232, -0.0298], "angle_as_laid_between_film_shortest_in_plane_bond_and_face_shortest_repeat_degrees": 6.9, "k_mesh": [3, 3, 1], "electron_barrier_with_HSE06_edges_eV": 0.19, "ceramic_HSE06_gap_on_its_mesh_eV": 3.36, "barrier_range_over_the_middle_atoms_eV": 0.45, "barrier_definition": "The bulk's HSE06 conduction edge, lined up on the electrostatic potential at the slab's middle atoms, less the slab's r²SCAN+rVV10 Fermi level. The range is the span of those atoms' line-ups. That span is between single sites of a thin, relaxed slab, and isn't the mean's error. In 173 test designs the innermost atoms alone moved the mean by at most about 0.25 eV.", "bulk_HSE06_and_r2SCAN_edges_seconds_on_16_CPUs": 19, "crystals": ["Ga is indexed in Cmce, with a = 4.461 Å, b = 7.564 Å, c = 4.491 Å, as DFT relaxed it."], "structure_relaxed_by_PET_MAD": {"cell_angstrom": [[3.897, 7.794, 0.0], [-7.794, 3.897, 0.0], [0.0, 0.0, 32.63]], "elements": ["Sr", "Sr", "Sr", "Sr", "Sr", "O", "O", "O", "O", "O", "Ti", "Ti", "Ti", "Ti", "Ti", "O", "O", "O", "O", "O", "O", "O", "O", "O", "O", "Sr", "Sr", "Sr", "Sr", "Sr", "O", "O", "O", "O", "O", "Ti", "Ti", "Ti", "Ti", "Ti", "O", "O", "O", "O", "O", "O", "O", "O", "O", "O", "Sr", "Sr", "Sr", "Sr", "Sr", "O", "O", "O", "O", "O", "Ti", "Ti", "Ti", "Ti", "Ti", "O", "O", "O", "O", "O", "O", "O", "O", "O", "O", "Ga", "Ga", "Ga", "Ga", "Ga", "Ga", "Ga", "Ga", "Ga", "Ga", "Ga", "Ga", "Ga", "Ga", "Ga", "Ga", "Ga", "Ga", "Ga", "Ga", "Ga", "Ga", "Ga", "Ga", "Ga", "Ga", "Ga", "Ga", "Ga", "Ga", "Ga", "Ga", "Ga", "Ga", "Ga", "Ga", "Ga", "Ga", "Ga", "Ga", "Ga", "Ga", "Ga", "Ga", "Ga", "Ga", "Ga", "Ga"], "positions_angstrom": [[-3.896, 3.898, 5.688], [-3.896, 7.795, 5.688], [-7.793, 3.898, 5.688], [0.001, 3.898, 5.688], [0.001, 7.795, 5.688], [-1.949, 5.846, 5.5], [-1.949, 9.743, 5.5], [-5.846, 5.846, 5.5], [1.948, 5.846, 5.5], [-1.949, 1.948, 5.5], [-1.947, 5.846, 7.4], [-1.947, 9.743, 7.4], [-5.844, 5.846, 7.4], [1.95, 5.846, 7.4], [-1.947, 1.949, 7.4], [-3.897, 5.846, 7.446], [-3.897, 9.743, 7.446], [0.0, 1.949, 7.446], [0.0, 5.846, 7.446], [-3.897, 1.949, 7.446], [-1.947, 3.897, 7.447], [-1.947, 7.794, 7.447], [-5.844, 3.897, 7.447], [-5.844, 7.794, 7.447], [1.95, 7.794, 7.447], [-3.897, 3.897, 9.417], [-3.897, 7.794, 9.417], [0.0, 0.0, 9.417], [0.0, 3.897, 9.417], [0.0, 7.794, 9.417], [-1.949, 5.846, 9.417], [-1.949, 9.743, 9.417], [-5.846, 5.846, 9.417], [1.948, 5.846, 9.417], [-1.949, 1.948, 9.417], [-1.96, 5.836, 11.333], [-1.964, 9.732, 11.325], [-5.842, 5.837, 11.32], [1.946, 5.852, 11.352], [-1.931, 1.923, 11.301], [-3.907, 5.853, 11.336], [-3.903, 9.737, 11.327], [0.015, 1.958, 11.37], [-0.02, 5.827, 11.427], [-3.857, 1.955, 11.448], [-1.941, 3.875, 11.432], [-1.926, 7.782, 11.355], [-5.835, 3.907, 11.35], [1.944, 3.912, 11.435], [1.948, 7.815, 11.314], [-3.915, 3.852, 13.248], [-3.889, 7.79, 13.251], [-3.851, 11.645, 13.28], [-0.005, 3.868, 13.302], [-0.034, 7.785, 13.27], [-2.135, 5.845, 13.37], [-2.034, 9.748, 13.239], [-5.809, 5.816, 13.394], [1.977, 6.073, 13.332], [-1.683, 1.792, 13.525], [-1.773, 5.853, 15.244], [-2.076, 9.67, 15.155], [-5.708, 5.673, 15.287], [1.994, 5.648, 15.235], [-2.205, 2.03, 15.307], [-3.975, 5.886, 16.028], [-3.931, 9.871, 15.175], [0.506, 1.896, 16.196], [0.026, 5.945, 15.103], [-3.93, 1.902, 14.971], [-1.902, 3.935, 15.232], [-2.057, 7.815, 15.105], [-5.716, 3.861, 15.122], [1.983, 3.923, 15.021], [1.95, 8.143, 16.133], [0.49, 10.934, 17.885], [-3.456, 13.329, 18.068], [-1.403, 7.13, 17.857], [-5.396, 9.142, 18.005], [-1.91, 9.817, 17.919], [-5.759, 11.763, 17.976], [0.169, 13.65, 17.924], [-3.924, 16.011, 17.807], [2.358, 10.132, 19.527], [-1.44, 12.058, 19.446], [0.458, 6.275, 19.57], [-3.374, 8.135, 19.455], [-0.054, 8.84, 19.525], [-3.806, 10.84, 19.486], [1.981, 12.697, 19.58], [-1.876, 14.793, 19.525], [-0.609, 9.203, 21.923], [-4.506, 11.152, 21.923], [1.34, 13.1, 21.923], [-2.557, 15.049, 21.923], [-0.921, 11.795, 21.923], [-4.818, 13.743, 21.923], [-2.869, 7.898, 21.923], [-6.766, 9.846, 21.923], [1.34, 8.229, 23.348], [-2.557, 10.177, 23.348], [3.288, 12.126, 23.348], [-0.609, 14.074, 23.348], [1.028, 10.82, 23.348], [-2.869, 12.769, 23.348], [-0.921, 6.923, 23.348], [-4.818, 8.872, 23.348], [0.365, 11.152, 25.705], [-3.532, 13.1, 25.705], [-1.583, 7.255, 25.705], [-5.48, 9.203, 25.705], [-1.895, 9.846, 25.705], [-5.792, 11.795, 25.705], [0.054, 13.743, 25.705], [-3.843, 15.692, 25.705], [2.314, 10.177, 27.13], [-1.583, 12.126, 27.13], [0.365, 6.28, 27.13], [-3.532, 8.229, 27.13], [0.054, 8.872, 27.13], [-3.843, 10.82, 27.13], [2.002, 12.769, 27.13], [-1.895, 14.717, 27.13]]}, "structure_relaxed_by_DFT": {"cell_angstrom": [[3.897, 7.794, 0.0], [-7.794, 3.897, 0.0], [0.0, 0.0, 32.63]], "elements": ["Sr", "Sr", "Sr", "Sr", "Sr", "O", "O", "O", "O", "O", "Ti", "Ti", "Ti", "Ti", "Ti", "O", "O", "O", "O", "O", "O", "O", "O", "O", "O", "Sr", "Sr", "Sr", "Sr", "Sr", "O", "O", "O", "O", "O", "Ti", "Ti", "Ti", "Ti", "Ti", "O", "O", "O", "O", "O", "O", "O", "O", "O", "O", "Sr", "Sr", "Sr", "Sr", "Sr", "O", "O", "O", "O", "O", "Ti", "Ti", "Ti", "Ti", "Ti", "O", "O", "O", "O", "O", "O", "O", "O", "O", "O", "Ga", "Ga", "Ga", "Ga", "Ga", "Ga", "Ga", "Ga", "Ga", "Ga", "Ga", "Ga", "Ga", "Ga", "Ga", "Ga", "Ga", "Ga", "Ga", "Ga", "Ga", "Ga", "Ga", "Ga", "Ga", "Ga", "Ga", "Ga", "Ga", "Ga", "Ga", "Ga", "Ga", "Ga", "Ga", "Ga", "Ga", "Ga", "Ga", "Ga", "Ga", "Ga", "Ga", "Ga", "Ga", "Ga", "Ga", "Ga"], "positions_angstrom": [[-3.896, 3.898, 5.688], [-3.896, 7.795, 5.688], [-7.793, 3.898, 5.688], [0.001, 3.898, 5.688], [0.001, 7.795, 5.688], [-1.949, 5.846, 5.5], [-1.949, 9.743, 5.5], [-5.846, 5.846, 5.5], [1.948, 5.846, 5.5], [-1.949, 1.948, 5.5], [-1.947, 5.846, 7.4], [-1.947, 9.743, 7.4], [-5.844, 5.846, 7.4], [1.95, 5.846, 7.4], [-1.947, 1.949, 7.4], [-3.897, 5.846, 7.446], [-3.897, 9.743, 7.446], [0.0, 1.949, 7.446], [0.0, 5.846, 7.446], [-3.897, 1.949, 7.446], [-1.947, 3.897, 7.447], [-1.947, 7.794, 7.447], [-5.844, 3.897, 7.447], [-5.844, 7.794, 7.447], [1.95, 7.794, 7.447], [-3.897, 3.897, 9.417], [-3.897, 7.794, 9.417], [0.0, 0.0, 9.417], [0.0, 3.897, 9.417], [0.0, 7.794, 9.417], [-1.949, 5.846, 9.417], [-1.949, 9.743, 9.417], [-5.846, 5.846, 9.417], [1.948, 5.846, 9.417], [-1.949, 1.948, 9.417], [-1.962, 5.834, 11.331], [-1.953, 9.73, 11.331], [-5.84, 5.836, 11.31], [1.951, 5.852, 11.345], [-1.927, 1.92, 11.305], [-3.91, 5.854, 11.321], [-3.902, 9.738, 11.332], [0.02, 1.956, 11.35], [-0.02, 5.83, 11.437], [-3.857, 1.951, 11.442], [-1.943, 3.878, 11.423], [-1.929, 7.783, 11.355], [-5.834, 3.911, 11.338], [1.947, 3.918, 11.435], [1.947, 7.814, 11.29], [-3.915, 3.856, 13.259], [-3.882, 7.809, 13.27], [-3.836, 11.64, 13.281], [0.002, 3.868, 13.309], [-0.033, 7.779, 13.275], [-2.172, 5.854, 13.358], [-2.008, 9.776, 13.234], [-5.82, 5.824, 13.381], [1.992, 6.11, 13.326], [-1.674, 1.793, 13.477], [-1.816, 5.824, 15.214], [-2.053, 9.672, 15.171], [-5.742, 5.702, 15.249], [1.991, 5.703, 15.213], [-2.154, 1.981, 15.267], [-3.932, 5.879, 15.894], [-3.904, 9.837, 15.169], [0.385, 1.922, 16.061], [0.005, 5.901, 15.061], [-3.887, 1.914, 14.952], [-1.888, 3.905, 15.187], [-2.005, 7.827, 15.084], [-5.728, 3.887, 15.127], [1.989, 3.948, 15.012], [1.935, 7.96, 15.924], [0.476, 10.923, 17.743], [-3.524, 13.27, 17.95], [-1.389, 7.142, 17.761], [-5.43, 9.093, 17.95], [-1.892, 9.806, 17.886], [-5.762, 11.68, 17.811], [0.16, 13.672, 17.824], [-3.964, 16.029, 17.663], [2.304, 10.13, 19.423], [-1.449, 12.071, 19.345], [0.442, 6.266, 19.512], [-3.4, 8.129, 19.378], [-0.003, 8.818, 19.462], [-3.804, 10.809, 19.406], [1.996, 12.712, 19.496], [-1.94, 14.764, 19.416], [-0.606, 9.196, 21.857], [-4.503, 11.144, 21.857], [1.342, 13.093, 21.857], [-2.555, 15.041, 21.857], [-0.918, 11.787, 21.857], [-4.815, 13.736, 21.857], [-2.866, 7.89, 21.857], [-6.764, 9.839, 21.857], [1.342, 8.221, 23.282], [-2.555, 10.17, 23.282], [3.291, 12.118, 23.282], [-0.606, 14.067, 23.282], [1.031, 10.813, 23.282], [-2.866, 12.761, 23.282], [-0.918, 6.916, 23.282], [-4.815, 8.864, 23.282], [0.368, 11.144, 25.639], [-3.529, 13.093, 25.639], [-1.581, 7.247, 25.639], [-5.478, 9.196, 25.639], [-1.892, 9.839, 25.639], [-5.789, 11.787, 25.639], [0.056, 13.736, 25.639], [-3.841, 15.684, 25.639], [2.316, 10.17, 27.064], [-1.581, 12.118, 27.064], [0.368, 6.273, 27.064], [-3.529, 8.221, 27.064], [0.056, 8.864, 27.064], [-3.841, 10.813, 27.064], [2.005, 12.761, 27.064], [-1.892, 14.71, 27.064]]}, "notes_on_the_results": {"warnings": ["The ceramic's top, from which the height is taken, is at its highest O, and 0.82 Å above the bare face's. Of the atoms in its outer 1 Å, 3 of 10 O have risen by 0.65 to 0.82 Å, 1 of 5 Ti has risen by 0.11 Å and 5 of 10 O have sunk by 0.12 to 0.29 Å. The rest have kept their heights within 0.1 Å.", "Ga(010) is a costly face of α-Ga (1.32 J/m², against 0.75 for (100) by the same method), so it overstates how strongly gallium can hold."]}, "run_times": ["search of a film's placings with PET-MAD (123 atoms): 132 s on 16 vCPUs (AMD EPYC).", "r²SCAN+rVV10 relaxation of a slab, 5 runs (48 to 123 atoms): 133 to 483 s each on 16 vCPUs (AMD EPYC, Intel Xeon).", "r²SCAN+rVV10 levels of a slab (123 atoms): 111 s on 16 vCPUs (AMD EPYC)."]}